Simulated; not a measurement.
{"formula": "LuMn6Sn6", "space_group": "P6/mmm", "property": "Bader charges", "method": {"name": "r²SCAN, with Bader's analysis of the density", "program": "our DFT code", "known_error": "In our tests on over 100 crystals, our DFT code's and VASP's mean charges of an element differed by 0.01 e in the median, and by about 0.3 e at most, in perchlorates, where our DFT code's match a calculation with all the electrons."}, "notes": ["Sites are numbered by element in the order of the structure's list, and are given only where an element's atoms differ by 0.05 e or more.", "A Bader charge is not an oxidation state: in a salt it's usually smaller, and in an alloy it also counts how the atoms share the space.", "Our own script averages the atoms' charges, and gives any maximum of the density on a bond between two like atoms of a non-metal or metalloid to those atoms.", "Electrons between the atoms, as in an electride, count as an atom's unless the density has a maximum there.", "The values leave out spin–orbit coupling.", "The remaining notes are on the crystal's structure and ground state.", "r²SCAN puts grey tin, the reference for Sn, about 0.1 eV per atom too far below white tin, the metal (against the real difference in Mehl et al., arXiv:2010.07168). So a metal's formation energy can be about 0.1 eV too high for each Sn atom, as our fit to measured intermetallics also finds, with a wide scatter. That changes its energy above the hull only where elemental Sn is a competing phase.", "r²SCAN can give a metal moments that are too large, or that the real one lacks, and can choose the wrong order.", "r²SCAN's large moments on Mn made several metals' volumes over 5% too large in our tests."], "caution": "The crystal's structure or ground state is in some doubt; see the notes after the results.", "values": {"mean_charges_e": {"Lu": 1.55, "Mn": 0.26, "Sn": -0.51}, "charges_of_unlike_sites_e": {"Sn1": -0.82, "Sn2": -0.25, "Sn3": -0.47}, "mean_basin_volumes_Å3": {"Lu": 16.2, "Mn": 14.2, "Sn": 24.4}}, "structure": {"cell": {"a": 5.612, "c": 9.073}, "sites": [["Lu", "1a", 0, 0, 0], ["Mn", "6i", 0.5, 0, 0.2467], ["Sn", "2c", "1/3", "2/3", 0], ["Sn", "2d", "1/3", "2/3", 0.5], ["Sn", "2e", 0, 0, 0.3365]], "relaxed_in": "r²SCAN", "starting_structure": "a calculated one from the Materials Project"}, "ground_state": {"method": "r²SCAN", "program": "our DFT code", "energy_above_hull_meV_per_atom": 1, "magnetic_order": "antiferromagnetic"}, "notes_on_the_results": {"notes": ["The remaining notes are on the crystal's structure and ground state.", "In its magnetic order, a distortion strains the crystal by up to 0.6% and shifts atoms by up to 0.03 Å, which is averaged out in the structure that is given."]}, "run_times": {"this_property": ["Our DFT code, r²SCAN single point with Bader charges (26 atoms, 300 k-points, spin-polarised): 5.4 min on 16 vCPUs (AMD EPYC)."]}}